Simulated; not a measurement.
{"formula": "HfMnRuAl", "space_group": "F-43m", "property": "magnetic ground state among collinear orders", "method": {"name": "r²SCAN", "program": "dft", "known_error": "On metals of V to Ni other than oxides and halides in our tests, it told rightly whether a magnet has a net moment or is an antiferromagnet in 82 of 96, made strong magnets' net moments 14% too large on average, and gave moments to 13 of 22 that have no magnetic order. Its competing phases and elements may have used any of our builds. Put on one zero, their energies agreed within 0.13 meV per atom in nine of ten, but about one magnetic run in fifty ended in another state."}, "notes": ["The moments are spins alone, and a site's is that within a sphere whose radius is about 0.4 of its atom's shortest bond.", "The values with spin–orbit coupling rest on a further run, with no atom moved and the spins started along c. All the others leave it out.", "Moments that are too large can reverse the polarisation's sign, as they do in iron.", "In our tests r²SCAN made most magnetic metals' net moments too large, a few by over half. A weak moment can be several times too large, and even a large one may not be real."], "caution": "Some of these results are doubtful; see the notes after them.", "values": {"magnetic_order": "ferromagnetic", "kind_of_order_is_decided_in_this_method": true, "net_moment_μB_per_formula_unit": 3.84, "magnetisation_T": 0.71, "site_moments_μB": {"Hf": -0.16, "Mn": 3.74, "Ru": 0.39, "Al": -0.06}, "spin_polarisation_at_fermi_level_percent": -3, "with_spin_orbit": {"sizes_of_spin_moments_μB": {"Hf": 0.16, "Mn": 3.72, "Ru": 0.38}, "net_spin_moment_μB_per_formula_unit": 3.79}, "without_it_on_the_same_k_points": {"sizes_of_spin_moments_μB": {"Hf": 0.16, "Mn": 3.73, "Ru": 0.38}, "net_spin_moment_μB_per_formula_unit": 3.81}, "list_of_orders": [{"order": "parallel spins", "energy_meV_per_magnetic_atom": 0}, {"order": "spins opposed in 2/3 of the Mn–Mn pairs at 4.46 Å and none at 6.30 Å", "energy_meV_per_magnetic_atom": 16.7}, {"order": "spins opposed in 2/3 of the Mn–Mn pairs at 4.46 Å and 1/3 at 6.30 Å", "energy_meV_per_magnetic_atom": 28}, {"order": "spins opposed in 1/3 of the Mn–Mn pairs at 4.46 Å and 1/3 at 6.30 Å", "energy_meV_per_magnetic_atom": 28}]}, "structure": {"cell": {"a": 6.305}, "sites": [["Hf", "4a", 0, 0, 0], ["Mn", "4c", 0.25, 0.25, 0.25], ["Ru", "4d", 0.75, 0.75, 0.75], ["Al", "4b", 0.5, 0.5, 0.5]], "relaxed_in": "r²SCAN", "starting_structure": "a calculated one from the Open Quantum Materials Database"}, "ground_state": {"method": "r²SCAN", "program": "dft", "energy_above_hull_meV_per_atom": 69}, "notes_on_the_results": {"notes": ["By their coarse meshes of k-points, the list's energies can be several meV off.", "The polarisation is averaged over about 0.1 eV, and is negative since it favours the minority spin.", "This is the lowest state found from six collinear starts. The list's distances and energies, per Mn, are from rougher runs with fewer k-points, on the structure relaxed from parallel spins. With the two compared states relaxed and with the full k-points, the best other state of short period lies 8.1 meV per Mn higher. An order that turns over less often, as with two layers up and two down, or unevenly, as with one spin in four, lies closer to parallel spins, at +5.3 meV per Mn with the full k-points, but isn't counted as the best other state. The list leaves out further states, from +38 up.", "It isn't a half-metal: the minority spin has a gap of 0.93 eV, but the Fermi level lies 0.11 eV above it."]}}